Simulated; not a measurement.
{"material": "amorphous SiO₂/largely crystalline HfO₂ with an oxide layer of 75% Nb and 25% Dy", "family": "dipole layers between amorphous silica and largely crystalline hafnia", "design": {"dopant": "Dy", "codopant": "Nb", "share": 75}, "added_cations_1e14_per_cm2": {"Dy": 1.81, "Nb": 5.44}, "method": "Learned potentials made this structure. NEP89 quenched the two films, and PET-MAD relaxed them, and then, with every mass set to 25 u, melted the middle of the stack at 5000 K, held it at 3200 K for 4.5 ps, cooled it to 1400 K in 9 ps and then to 100 K, and relaxed it. r²SCAN in our DFT code at 500 eV (PAW, Γ point, dipole correction) then relaxed it for up to 12 steps, towards 0.12 eV/Å. Atoms tagged 0 stayed where the potentials put them, and those tagged 2 moved as one body. The undoped stacks' and crystalline oxides' values were calculated beforehand in our DFT code, with the same PAW files. A threshold shift is the vacuum step of a blank, which is the same stack with a layer of HfO₂, less this stack's. The learned potential is poor for open 4f shells, so it melted Y in place of Dy, and only the DFT relaxation tells the two apart. There Dy is trivalent, with its 4f electrons held in the core, so their levels are left out of the gap.", "check_against_measurements": "This method missed its check: for six elements, differences between mean shifts were 0.32 V off, where 0.25 was allowed and predicting no change gives 0.44. That supports a large change's direction, and not its size. The other quantities are unchecked. Measured with Dy alone, in other stacks: about −0.25 V from a 1 nm cap, of which an unknown share reached the interface (Van Elshocht et al., Journal of Vacuum Science and Technology B 27, 209, 2009). No measured shift was compared for Nb.", "limits": "There is no silicon channel, gate metal or fixed charge, and the layer was put at the interface by hand. The potentials have no explicit long-range electrostatics. PET-MAD's energies favour large dipoles more than r²SCAN's do, so it probably exaggerates differences between layers. The slab's free faces can set its gap. The melt's height is fixed by an assumed volume for each oxide, which the added thickness mostly repeats.", "note": "This is one small glass. Its step scatters from glass to glass by 0.6 to 1.2 V, depending on the layer, so only the mean of many is a prediction. A state's shares are as our DFT code divides it among the atoms, and another division would give other shares.", "caution": "Some of these results are doubtful; see the notes after them.", "zero_of_the_shifts": "The blank only adds HfO₂ to HfO₂, which should shift nothing, yet its vacuum step lies 0.26 ± 0.05 V from that of the stack with no layer, for an unknown cause. So the zero of these shifts is unsure by about that much, and those from the blank were mostly more negative than the measured ones. This layer's mean shift is negative from the blank and positive from the stack with no layer, so the calculation doesn't show which way it moves a threshold.", "threshold_shift_of_all_cells_V": {"mean": -0.151, "standard_error": 0.07, "cells": 128, "mean_from_the_stack_with_no_layer": 0.113}, "r2SCAN": {"vacuum_step_hafnia_less_silica_eV": -1.494, "slab_gap_eV": 2.899, "highest_filled_state_shares": {"O": 0.95, "Si": 0.0, "Hf": 0.05, "Dy": 0.0, "Nb": 0.0}, "lowest_empty_state_shares": {"O": 0.33, "Si": 0.01, "Hf": 0.02, "Dy": 0.0, "Nb": 0.64}, "threshold_shift_V": -0.186, "largest_force_left_eV_per_angstrom": 0.194, "dopants": {"Dy": {"effective_coordination_number": 5.72, "oxygen_bond_angstrom": 2.263, "share_of_its_oxygens_on_Si": 0.3, "share_of_its_oxygens_on_Hf": 0.4}, "Nb": {"effective_coordination_number": 4.72, "oxygen_bond_angstrom": 1.926, "share_of_its_oxygens_on_Si": 0.21, "share_of_its_oxygens_on_Hf": 0.54}}, "Si_O_Si_bridges": 41, "oxygens_on_one_Si": 14, "O_O_bonds": 0}, "structure_from_the_learned_potentials": {"cell_angstrom": [10.5, 10.5, 30.0], "elements": "O O Si O O Si O Si Si O O O Si O O O O O O O O O O Si O O O O O Si Si O Si Si O O O O Si O O O O Si Si O Si Si Si O O Si Si O Si O O O Si O O O Si O Si O O Si O O O Si O O Hf O O O Hf O Hf O O O O O O Hf O O Hf O O O O O Hf O Hf O Hf O Hf O Hf Hf O Hf Hf Hf O Hf O O Hf O O Hf O Hf O Hf O O O O O O O O Hf Hf O Hf O O O O Hf O Hf O O O O Dy Dy O Nb O O O Nb O O Nb O O O O O O O O O Nb Nb O Nb O", "tags": "10111001000001111011110001100110010111100010001010000010110100100001101012122121121112211211112112221122221222212121212211221221111211122221121211111111111111111111111111", "positions_angstrom": [[8.573, 4.002, 17.092], [4.267, 9.809, 8.902], [3.379, 1.588, 11.733], [0.595, 0.169, 14.705], [2.208, 1.99, 12.742], [1.011, 0.326, 6.855], [6.202, 9.382, 6.982], [8.487, 0.134, 12.149], [4.406, 6.244, 7.324], [1.91, 1.123, 5.753], [3.037, 5.492, 7.714], [6.726, 3.792, 5.294], [10.164, 8.204, 6.742], [1.28, 6.576, 9.869], [4.438, 7.963, 12.026], [4.039, 0.138, 12.212], [9.785, 0.941, 11.476], [7.624, 4.59, 7.712], [2.477, 9.239, 10.615], [6.741, 7.022, 11.125], [5.332, 5.386, 12.422], [2.907, 1.269, 10.18], [8.337, 10.475, 7.972], [10.288, 6.881, 9.284], [7.386, 8.302, 9.021], [1.688, 3.989, 9.404], [8.12, 9.276, 11.358], [5.408, 3.419, 7.576], [9.9, 5.67, 8.278], [3.338, 9.164, 12.005], [5.683, 6.983, 12.337], [10.489, 1.35, 7.56], [3.357, 1.663, 6.28], [1.863, 5.186, 10.491], [8.288, 2.269, 6.64], [0.902, 5.054, 11.802], [4.439, 2.848, 11.763], [3.467, 5.142, 10.769], [7.864, 7.952, 10.499], [9.252, 4.658, 5.79], [2.946, 2.609, 7.561], [0.332, 9.541, 6.129], [2.357, 9.18, 16.43], [2.288, 4.052, 7.89], [7.985, 3.82, 6.322], [8.599, 2.178, 9.276], [8.768, 2.158, 10.917], [4.647, 9.438, 7.361], [2.817, 10.317, 9.439], [0.233, 6.815, 6.107], [1.908, 10.267, 8.079], [6.268, 4.406, 8.565], [8.918, 1.454, 7.879], [4.84, 5.424, 5.958], [4.45, 4.339, 19.582], [10.433, 8.205, 8.356], [2.297, 8.837, 13.188], [9.141, 3.62, 11.506], [7.622, 9.087, 7.636], [9.223, 7.05, 10.473], [4.16, 0.255, 6.508], [5.475, 5.844, 8.532], [2.031, 0.229, 17.024], [4.175, 7.852, 7.114], [10.364, 5.351, 6.746], [8.543, 8.26, 6.583], [1.026, 4.237, 6.888], [4.817, 4.34, 11.256], [5.56, 7.598, 21.017], [4.233, 2.712, 5.364], [7.5, 1.4, 11.706], [5.255, 3.833, 5.979], [2.821, 10.422, 18.429], [6.689, 0.725, 24.646], [7.162, 2.263, 20.6], [6.692, 4.224, 24.656], [1.437, 0.723, 24.646], [3.18, 1.876, 20.358], [2.733, 9.465, 24.277], [0.196, 7.572, 21.094], [6.818, 5.995, 20.559], [9.459, 2.473, 22.886], [10.422, 9.256, 18.966], [0.05, 2.566, 19.005], [7.67, 9.095, 18.835], [9.13, 7.725, 24.698], [6.737, 5.971, 22.694], [6.47, 6.255, 17.262], [6.509, 2.186, 15.261], [6.734, 9.474, 22.688], [1.568, 6.194, 20.538], [9.809, 8.668, 15.416], [8.281, 0.636, 20.526], [8.097, 4.031, 20.128], [6.738, 2.481, 22.692], [0.429, 4.357, 20.987], [9.675, 4.348, 18.684], [1.485, 5.969, 22.694], [2.736, 2.468, 24.28], [6.689, 7.726, 24.647], [6.641, 9.308, 20.61], [9.268, 2.027, 15.133], [7.985, 9.471, 24.272], [4.205, 9.467, 22.886], [0.071, 0.722, 23.172], [7.986, 2.471, 24.276], [0.817, 4.528, 17.216], [7.986, 5.972, 24.279], [2.734, 5.966, 24.281], [0.071, 7.722, 23.173], [3.879, 7.719, 24.704], [4.49, 1.035, 19.214], [3.884, 4.217, 24.706], [2.951, 4.649, 20.087], [5.32, 7.719, 23.176], [2.795, 7.512, 19.636], [4.208, 5.969, 22.893], [9.851, 0.58, 19.176], [1.437, 7.718, 24.649], [0.074, 4.222, 23.176], [5.373, 5.609, 18.989], [1.262, 8.668, 14.796], [9.13, 0.719, 24.697], [9.457, 9.473, 22.881], [5.488, 4.086, 20.898], [3.878, 0.714, 24.699], [1.488, 2.478, 22.693], [5.601, 0.732, 21.052], [4.431, 3.17, 18.433], [8.468, 0.663, 17.421], [3.633, 8.35, 18.114], [5.325, 4.221, 23.18], [7.907, 6.29, 18.737], [1.415, 2.583, 20.628], [7.469, 9.589, 15.827], [4.21, 2.471, 22.893], [1.484, 9.47, 22.69], [9.133, 4.22, 24.7], [5.319, 0.719, 23.174], [0.374, 0.914, 20.94], [9.418, 7.719, 19.525], [1.441, 4.221, 24.654], [5.155, 9.548, 19.149], [9.458, 5.972, 22.89], [7.866, 6.788, 15.886], [4.622, 2.727, 16.237], [1.312, 2.312, 14.57], [2.684, 1.44, 16.18], [7.714, 3.528, 15.445], [8.58, 10.114, 13.687], [6.094, 4.584, 16.189], [6.499, 7.579, 13.63], [2.042, 5.406, 16.192], [3.206, 6.496, 17.146], [8.011, 7.662, 20.945], [9.351, 0.238, 15.637], [8.063, 4.402, 13.868], [0.187, 4.208, 14.195], [5.116, 0.572, 17.073], [2.957, 3.986, 15.355], [0.422, 0.514, 17.172], [6.032, 4.049, 10.141], [9.251, 6.793, 13.369], [1.304, 6.689, 15.052], [0.106, 6.139, 19.032], [8.195, 7.892, 14.487], [6.722, 10.15, 17.462], [5.528, 8.009, 17.208], [9.778, 4.91, 12.842], [6.487, 1.568, 18.859]]}, "structure_after_r2SCAN": {"cell_angstrom": [10.5, 10.5, 30.0], "elements": "O O Si O O Si O Si Si O O O Si O O O O O O O O O O Si O O O O O Si Si O Si Si O O O O Si O O O O Si Si O Si Si Si O O Si Si O Si O O O Si O O O Si O Si O O Si O O O Si O O Hf O O O Hf O Hf O O O O O O Hf O O Hf O O O O O Hf O Hf O Hf O Hf O Hf Hf O Hf Hf Hf O Hf O O Hf O O Hf O Hf O Hf O O O O O O O O Hf Hf O Hf O O O O Hf O Hf O O O O Dy Dy O Nb O O O Nb O O Nb O O O O O O O O O Nb Nb O Nb O", "tags": "10111001000001111011110001100110010111100010001010000010110100100001101012122121121112211211112112221122221222212121212211221221111211122221121211111111111111111111111111", "positions_angstrom": [[8.323, 3.364, 17.176], [4.267, 9.809, 8.902], [3.357, 1.399, 11.746], [0.555, -0.342, 14.582], [2.218, 1.698, 12.812], [1.011, 0.326, 6.855], [6.202, 9.382, 6.982], [8.354, 0.043, 12.12], [4.406, 6.244, 7.324], [1.91, 1.123, 5.753], [3.037, 5.492, 7.714], [6.726, 3.792, 5.294], [10.164, 8.204, 6.742], [1.241, 6.5, 9.933], [4.492, 7.791, 11.905], [4.052, -0.062, 12.156], [9.687, 0.74, 11.395], [7.624, 4.59, 7.712], [2.485, 9.087, 10.541], [6.754, 6.826, 11.068], [5.312, 5.177, 12.388], [2.829, 1.16, 10.21], [8.337, 10.475, 7.972], [10.288, 6.881, 9.284], [7.386, 8.302, 9.021], [1.65, 3.941, 9.38], [7.916, 9.144, 11.466], [5.408, 3.419, 7.576], [9.9, 5.67, 8.278], [3.365, 8.963, 11.915], [5.677, 6.758, 12.262], [10.489, 1.35, 7.56], [3.357, 1.663, 6.28], [1.83, 5.091, 10.508], [8.288, 2.269, 6.64], [0.94, 4.871, 11.853], [4.398, 2.674, 11.728], [3.442, 5.008, 10.756], [7.812, 7.871, 10.495], [9.252, 4.658, 5.79], [2.946, 2.609, 7.561], [0.332, 9.541, 6.129], [2.325, 8.515, 16.232], [2.288, 4.052, 7.89], [7.985, 3.82, 6.322], [8.599, 2.178, 9.276], [8.745, 2.027, 10.887], [4.647, 9.438, 7.361], [2.798, 10.239, 9.432], [0.233, 6.815, 6.107], [1.908, 10.267, 8.079], [6.268, 4.406, 8.565], [8.918, 1.454, 7.879], [4.84, 5.424, 5.958], [4.423, 3.504, 19.483], [10.433, 8.205, 8.356], [2.339, 8.522, 13.07], [9.201, 3.443, 11.495], [7.622, 9.087, 7.636], [9.232, 7.096, 10.465], [4.16, 0.255, 6.508], [5.475, 5.844, 8.532], [2.036, -0.481, 16.915], [4.175, 7.852, 7.114], [10.364, 5.351, 6.746], [8.543, 8.26, 6.583], [1.026, 4.237, 6.888], [4.771, 4.164, 11.219], [5.534, 6.814, 20.87], [4.233, 2.712, 5.364], [7.429, 1.337, 11.644], [5.255, 3.833, 5.979], [2.808, 9.642, 18.31], [6.679, -0.064, 24.51], [7.157, 1.48, 20.487], [6.682, 3.436, 24.52], [1.428, -0.066, 24.511], [3.17, 1.103, 20.238], [2.723, 8.676, 24.142], [0.198, 6.803, 20.964], [6.813, 5.217, 20.449], [9.449, 1.684, 22.751], [10.398, 8.472, 18.796], [0.063, 1.823, 18.861], [7.65, 8.388, 18.682], [9.12, 6.936, 24.563], [6.727, 5.182, 22.559], [6.433, 5.383, 17.211], [6.604, 1.452, 15.221], [6.724, 8.686, 22.553], [1.566, 5.42, 20.407], [9.732, 8.179, 15.125], [8.309, -0.091, 20.387], [8.064, 3.267, 20.07], [6.728, 1.692, 22.557], [0.387, 3.583, 20.85], [9.662, 3.596, 18.62], [1.476, 5.18, 22.559], [2.726, 1.68, 24.144], [6.68, 6.937, 24.512], [6.601, 8.51, 20.464], [9.44, 1.619, 15.294], [7.975, 8.682, 24.137], [4.196, 8.678, 22.751], [0.062, -0.066, 23.037], [7.976, 1.682, 24.141], [0.585, 3.831, 16.972], [7.976, 5.183, 24.144], [2.724, 5.178, 24.146], [0.061, 6.933, 23.038], [3.869, 6.93, 24.569], [4.45, 0.241, 19.088], [3.874, 3.428, 24.571], [2.908, 3.823, 19.945], [5.31, 6.93, 23.041], [2.819, 6.718, 19.546], [4.198, 5.18, 22.758], [9.884, -0.187, 19.029], [1.427, 6.93, 24.514], [0.065, 3.433, 23.041], [5.34, 4.768, 18.897], [1.231, 8.135, 14.587], [9.12, -0.07, 24.562], [9.447, 8.684, 22.745], [5.443, 3.26, 20.795], [3.868, -0.075, 24.564], [1.478, 1.69, 22.557], [5.593, -0.05, 20.905], [4.452, 2.348, 18.323], [8.491, 0.024, 17.289], [3.558, 7.544, 17.959], [5.315, 3.432, 23.045], [7.874, 5.565, 18.693], [1.41, 1.825, 20.494], [7.427, 8.916, 15.728], [4.2, 1.683, 22.757], [1.474, 8.681, 22.555], [9.124, 3.431, 24.564], [5.31, -0.07, 23.039], [0.399, 0.134, 20.78], [9.407, 6.957, 19.424], [1.431, 3.433, 24.519], [5.159, 8.772, 18.967], [9.448, 5.183, 22.755], [7.883, 6.05, 15.909], [4.621, 1.998, 16.109], [1.28, 1.786, 14.659], [2.689, 0.764, 16.126], [7.744, 2.852, 15.43], [8.458, 10.225, 13.69], [6.008, 3.846, 16.018], [6.432, 7.212, 13.641], [1.796, 4.746, 15.938], [2.826, 5.806, 17.031], [7.992, 6.924, 20.844], [9.317, -0.256, 15.45], [8.225, 3.785, 13.925], [0.372, 3.787, 14.232], [5.075, -0.162, 16.934], [2.923, 3.353, 15.357], [0.446, -0.195, 17.086], [5.994, 3.956, 10.106], [9.128, 6.282, 13.34], [1.254, 6.183, 14.791], [0.103, 5.375, 18.924], [8.065, 7.262, 14.607], [6.745, 9.583, 17.399], [5.33, 6.982, 17.103], [9.876, 4.54, 12.925], [6.504, 0.74, 18.706]]}, "notes_on_the_results": {"known_limit": "Where our DFT code holds a lanthanide's 4f shell in the core, it uses pslibrary's PAW files with an added f projector. That projector was set by agreement with VASP, so a repeat in VASP isn't wholly independent. "}, "run_times": ["melt and quench of 2 cells with the learned potential PET-MAD, 64 runs (170 atoms): 2,602 to 6,623 s each on 4 vCPUs (AMD EPYC, Intel Xeon).", "r²SCAN relaxation in our DFT code, 128 runs (170 atoms): 112 to 731 s each on 16 vCPUs (AMD EPYC, Intel Xeon).", "HSE06 single point in our DFT code, 4 runs (170 atoms): 587 to 910 s each on 16 vCPUs (AMD EPYC, Intel Xeon)."]}